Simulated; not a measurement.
{"property": "XPS core-level shifts at a defect", "host": "zinc-blende GaAs", "formula": "GaAs", "space_group": "F-43m", "defect": "Cu on a site of Ga next to S on a site of As", "symbol": "Cu_Ga–S_As(-1)", "charge": -1, "series": ["Core-level shifts of Cu in zinc-blende GaAs", "Core-level shifts of S in zinc-blende GaAs", "Core-level shifts of the host's atoms around a guest on a site of Ga next to S on a site of As in zinc-blende GaAs"], "method": "Every value is calculated by DFT, and not measured, in the plane-wave PAW program VASP 6.6.1. The cell has 216 sites, on a lattice from r²SCAN in our DFT code, with one mean-value k-point, a cutoff of 410 eV, a finer grid for the density than usual and the PAW files As_GW, Cu, Ga_GW and S_GW. The start is the lowest state of this charge in an earlier search of many sites, shapes and spins, in r²SCAN and HSE06. Its relaxation is in the meta-GGA r²SCAN, as a closed shell. That state's bonds, charges and core levels are used to choose at most three atoms, within 5.5 Å of the defect. On that structure, r²SCAN, the screened hybrid HSE06 and the GGA PBEsol give each one's binding energy as the difference of two total energies (ΔSCF), without and with a whole core hole. Its electron leaves the cell, the valence electrons relax, and the atoms and the other core electrons are held. The hole has no spin, and there is no spin–orbit coupling. Such an energy holds a constant of the PAW file, so only its shift is given, from a reference in the same supercell. Our own code aligns each cell with the perfect one by its far atoms' core levels, and takes out the potential of a charged defect's images, as Kumagai and Oba's point charges (Phys. Rev. B 89, 195205) in the crystal's calculated static permittivity. Bader charges are from critic2, with the smooth valence density summed in the whole density's basins, so they can differ from all-electron ones. The warm-ups start from neutral atoms' density, which in a charged cell draws a harmless warning from VASP's mixer (BRMIX).", "definitions": "A positive shift is to a higher binding energy. It's that between two peaks of one sample, with one Fermi level, in the limit of few defects. A defect that moves the Fermi level also moves all the peaks together, which isn't counted. A charged defect's own potential is counted, with no screening by free carriers or by a nearby defect of the other sign. The initial-state part is from the Kohn–Sham core level in the ground state, and the screening part is the rest, which is negative where the electrons screen the hole better than at the reference. The final state is the one that an SCF with a closed shell reached, and there are no satellites, widths or intensities. Few atoms lie beside a dilute defect, so a shift doesn't show that its peak could be seen. A small v is a vacancy.", "lab_check": "This method missed its lab check, whose mark was a mean miss of 25%. On 36 shifts of a host's atom with one or two known bonds changed, r²SCAN's mean miss was 0.63 eV, or 56% of the measured shifts' mean size (59% in HSE06 and 52% in PBEsol). Of the 34 that were measured at 0.3 eV or more, it gave 33 the right sign and 1 almost no shift, but it gave the smaller shift of Si–H in silicon the wrong sign. All are lines of O, C, Si, Ge or As, so no metal's line was checked, and none was measured at a lone defect in a bulk crystal. They are of the same bond at a surface, at an interface or in a film, where its strain, screening and charge differ. Our shift was too large in 13 of the 14 where our defect was charged (mostly O–H), and too small in 15 of the 22 where it was neutral. On 6 shifts between two forms of a guest, mostly in heavily doped or implanted samples, r²SCAN's mean miss was 2.55 eV (89%), with every sign right. Most of that miss is from two shifts in SiO₂ between forms of opposite charge, which it made about 2.5 times too large.", "known_error": "In our tests in r²SCAN, a cell about twice as large moved 35 shifts at 16 charged defects by a mean 0.02 eV (1.5% of their mean size) and at most 0.08, and 12 shifts at 6 neutral ones by a mean 0.04 eV (6%) and at most 0.15, at a deep defect in silicon. A cutoff of 600 eV with harder PAW files for the light elements moved 20 shifts by a mean 0.01 eV (0.7%). Like atoms' core levels in the perfect cells differ by up to 0.04 eV, and mostly by under 0.01, so a shift of under 0.1 eV means little. Searching 61 defects again, with three times the random moves, found a lower state at 7 of their 183 stable charges (4%).", "notes": ["With one k-point, atoms that should be alike beside a deep defect in silicon can differ in their places and shifts, and the most shifted of them is the one given. This host's narrow gap probably gives it the same error.", "In our tests on a few gas molecules, the frozen core of this PAW file for S made S 2p shifts about 6% larger than all-electron ΔSCF's in PySCF.", "This PAW file for As freezes the shallow 3d shell that holds the hole, which can put its shifts off, above all beside O or F. "], "lines": [{"line": "Cu 2p", "atom": "Cu1", "which": "the defect's own Cu", "neighbours_in_r²SCAN": "1 S at 2.35 Å and 3 As at 2.37 Å", "Bader_charge_in_r²SCAN_e": 0.27, "against": "the line of Cu_Ga(-2) in the same crystal", "shift_eV": {"r²SCAN": 0.27, "HSE06": 0.29, "PBEsol": 0.24}, "agreement_between_methods": "The three methods agree on the sign. They span 0.05 eV, or 19% of their mean size.", "parts_in_r²SCAN_eV": {"initial_state": 0.12, "screening": 0.15}, "alignment_and_images_included_in_r²SCAN_eV": 0.17, "reference_sites_in_r²SCAN": [{"neighbours": "4 As at 2.35 to 2.36 Å", "Bader_charge_e": 0.18}]}, {"line": "S 2p", "atom": "S2", "which": "the defect's own S", "neighbours_in_r²SCAN": "1 Cu at 2.35 Å and 3 Ga at 2.42 Å", "Bader_charge_in_r²SCAN_e": -0.85, "against": "the line of S_As(+1) in the same crystal", "shift_eV": {"r²SCAN": -0.62, "HSE06": -0.66, "PBEsol": -0.56}, "agreement_between_methods": "The three methods agree on the sign. They span 0.10 eV, or 16% of their mean size.", "parts_in_r²SCAN_eV": {"initial_state": -0.71, "screening": 0.09}, "alignment_and_images_included_in_r²SCAN_eV": -0.35, "reference_sites_in_r²SCAN": [{"neighbours": "4 Ga at 2.48 to 2.49 Å", "Bader_charge_e": -0.87}]}, {"line": "As 3d", "atom": "As5", "which": "the As whose bonds the defect changes most, or one of several such, which is on or near a site of its own, 2.4 Å from the nearest part of the defect", "neighbours_in_r²SCAN": "1 Cu at 2.37 Å and 3 Ga at 2.42 to 2.43 Å", "Bader_charge_in_r²SCAN_e": -0.59, "against": "the line of As in the perfect crystal", "shift_eV": {"r²SCAN": -0.69, "HSE06": -0.72, "PBEsol": -0.62}, "agreement_between_methods": "The three methods agree on the sign. They span 0.10 eV, or 15% of their mean size.", "parts_in_r²SCAN_eV": {"initial_state": -0.7, "screening": 0.01}, "alignment_and_images_included_in_r²SCAN_eV": -0.18, "reference_sites_in_r²SCAN": [{"neighbours": "4 Ga at 2.45 Å", "Bader_charge_e": -0.67}]}], "structure_in_r²SCAN": {"shape": "One Cu lies on a 4-fold site of Ga, with 1 S at 2.35 Å and 3 As at 2.37 Å. One S lies on a 4-fold site of As, with 1 Cu at 2.35 Å and 3 Ga at 2.42 Å. Those two atoms are 2.35 Å apart.", "largest_force_eV_per_Å": 0.02, "triplet_above_the_closed_shell_at_this_structure_and_k_point_eV": 1.35, "nearest_and_most_shifted_atoms": {"columns": "atom, x, y and z (Å from the defect's middle), Bader charge (e), and initial-state shift (eV; As 3d, Cu 2p, Ga 2p and S 2p) from its own site in the perfect crystal, or for one of the defect's own atoms from its reference. The initial-state shifts of Ga are rough here, with the d shell frozen, which has moved them by up to 0.6 eV, or more than their size", "rows": ["Cu1 -0.678 0.678 0.678 +0.27 +0.12", "S2 0.678 -0.678 -0.678 -0.85 -0.71", "As3 -2.097 2.097 -0.588 -0.59 -0.69", "As4 -2.100 -0.590 2.096 -0.59 -0.70", "As5 0.590 2.100 2.096 -0.59 -0.70", "Ga6 2.062 -2.061 0.744 +0.77 +0.21", "Ga7 -0.744 -2.062 -2.062 +0.76 +0.22", "Ga8 2.062 0.744 -2.062 +0.76 +0.22", "Ga9 -3.576 0.831 -2.021 +0.65 -0.38", "Ga10 -0.830 3.576 -2.021 +0.65 -0.38", "Ga11 -0.833 -2.021 3.576 +0.65 -0.38", "Ga12 2.022 0.834 3.576 +0.65 -0.38", "As13 0.663 -3.482 -3.482 -0.67 -0.08", "As14 3.483 -0.662 -3.482 -0.67 -0.08", "As15 3.483 -3.483 -0.661 -0.67 -0.09", "Ga16 -3.578 -2.025 0.833 +0.65 -0.38", "Ga17 2.025 3.578 0.834 +0.65 -0.38"]}, "references": {"Cu_Ga(-2)": "One Cu lies on a 4-fold site of Ga, with 4 As at 2.35 to 2.36 Å.", "S_As(+1)": "One S lies on a 4-fold site of As, with 4 Ga at 2.48 to 2.49 Å."}, "primitive_cell_Å": ["2.8340 -2.8341 0.0000", "-2.8340 0.0000 -2.8340", "2.8340 2.8341 0.0000"], "supercell_matrix": [[3, 6, 3], [3, 0, 3], [3, 0, -3]], "nearest_image_Å": 17}, "run_times": ["r²SCAN relaxation in VASP, with core levels and a triplet's single point, 3 runs (216 atoms): 1,499 to 3,428 s each on 16 vCPUs (AMD EPYC).", "r²SCAN relaxation of the perfect cell in VASP, with core levels (216 atoms): 655 s on 16 vCPUs (AMD EPYC).", "r²SCAN single point in VASP, and its Bader charges in critic2, 4 runs (216 atoms): 976 to 1,359 s each on 16 vCPUs (AMD EPYC).", "r²SCAN single points without a core hole and with each, in VASP, from a semilocal warm-up, 4 runs (216 atoms): 796 to 2,206 s each on 16 vCPUs (AMD EPYC, Intel Xeon).", "HSE06 single point without a core hole, in VASP, from a semilocal warm-up, 4 runs (216 atoms): 1,531 to 2,690 s each on 16 vCPUs (AMD EPYC, Intel Xeon).", "HSE06 single point with a core hole, in VASP, from a semilocal warm-up, 6 runs (216 atoms): 1,321 to 2,960 s each on 16 vCPUs (AMD EPYC, Intel Xeon).", "PBEsol single points without a core hole and with each, in VASP, from a semilocal warm-up, 4 runs (216 atoms): 564 to 1,300 s each on 16 vCPUs (AMD EPYC, Intel Xeon).", "PBEsol single point without a core hole, in VASP, from a semilocal warm-up (216 atoms): 140 s on 16 vCPUs (Intel Xeon)."]}